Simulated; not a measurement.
{"formula": "Y4AuS2", "space_group": "Cmcm", "property": "orbital make-up of the electronic states", "method": {"name": "r²SCAN, with Löwdin's projections of the states", "program": "our DFT code", "known_error": "In our tests on 61 crystals, our DFT code and VASP agreed within 0.05 eV on a centre and 1 point on a share nine times in ten, but another choice of orbitals often changes a share by 10 to 60% of itself, and typically moves a centre by 0.1 eV, or by 0.3 for an early metal's d and 0.7 for a metal's p."}, "notes": ["Our DFT code projects the states on free atoms' orbitals, made orthogonal by Löwdin's method, and our own script averages over energy, so counts and shares are approximate.", "A shell's centre is the mean energy of the middle 80% of its filled states, over all its element's atoms, and its marks are the means around their 10% and 90% points. Its count includes its share of the bonds, so a formally empty shell has one too.", "Energies are from the Fermi level, and states are counted down to −12 eV, or −17 for Y 4d and S 3p. A shell may have gaps between its marks, so its centre is a mean and needn't be a level. Weight in a distant band can pull a mark far out, and the centre too.", "Densities of states are of both spins, and are converged to about 5%, except beside narrow peaks and in dips. Those at the Fermi level are averaged over about 0.1 eV, so beside a steep edge they take in its tail.", "The rest of the states lies in shells that aren't named, such as most elements' outer s, or in no orbital, as between the atoms. Most metals' empty p shells aren't projected on, so their neighbours' counts and shares take in part of that weight.", "The d shell of Y is wide enough to take in part of the neighbours' states, so its weight in the filled states and at the Fermi level can be too high.", "These states are calculated without spin–orbit coupling, which would split Au 5d."], "values": {"filled_shells": {"Y 4d": {"electrons_per_atom": 2.1, "centre_eV": -2.53, "lower_mark_eV": null, "upper_mark_eV": -0.3}, "Au 5d": {"electrons_per_atom": 9.5, "centre_eV": -4.96, "lower_mark_eV": -5.4, "upper_mark_eV": -4.6}, "S 3p": {"electrons_per_atom": 4.6, "centre_eV": -5.19, "lower_mark_eV": -6.1, "upper_mark_eV": -4.4}}, "states_at_the_fermi_level_per_eV_per_atom": 0.44, "mean_states_per_eV_per_atom_in_ranges_from_the_fermi_level": {"−1.5 to 0 eV": 0.64, "−0.3 to 0 eV": 0.55, "0 to 0.3 eV": 0.55, "0 to 1.5 eV": 0.57}, "shares_at_the_fermi_level_percent": {"Y 4d": 79, "S 3p": 3, "Au 5d": 2, "the rest": 16}, "states_at_the_fermi_level_per_eV_per_atom_of_its_element": {"Y 4d": 0.61, "Au 5d": 0.067, "S 3p": 0.05}}, "structure": {"cell": {"a": 3.883, "b": 12.815, "c": 13.61}, "sites": [["Y", "4a", 0, 0, 0], ["Y", "4c", 0, 0.4406, 0.25], ["Y", "8f", 0, 0.2749, 0.6215], ["Au", "4c", 0, 0.1121, 0.25], ["S", "8f", 0, 0.363, 0.0598]], "relaxed_in": "r²SCAN", "starting_structure": "a calculated one from the Alexandria database"}, "ground_state": {"method": "r²SCAN", "program": "our DFT code", "energy_above_hull_meV_per_atom": 2, "magnetic_order": "none"}, "notes_on_the_results": {"notes": ["Part of Y 4d lies far down, among the s bands, which pull its lower mark down to −7.8 eV, so that isn't given as a value.", "Within 1.5 eV of the Fermi level the density of states, per eV and atom and averaged over about 0.1 eV, is highest (1.26) at −0.95 eV. It stays above half of that from −1.18 to −0.63 eV. Within 1.5 eV of the Fermi level it is lowest (0.20) at the lower end of that range."]}, "run_times": {"this_property": ["Our DFT code, r²SCAN single point with density of states (14 atoms, 300 k-points, 1,620-point k-mesh for the density of states): 52 s on 16 vCPUs (AMD EPYC)."]}}